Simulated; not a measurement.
{"material": "Zr3Te", "space_group": "I-4 (82)", "method": "Plane-wave PAW DFT in our DFT code, on a perfect, fully ordered crystal, which may really be disordered, or stable only at another pressure or temperature. The main method, r²SCAN, relaxed it at 0 K within its space group, and searched its primitive cell for a lower electronic or magnetic state. Its Fermi surface is in r²SCAN, PBEsol, LAK (the meta-GGA of Lebeda, Aschebrock and Kümmel), HSE06 and r²SCAN with spin–orbit coupling, all from that structure and any moments, with no further search. Spin–orbit coupling is left out unless it's named. The interpolated bands were cut into sheets at a row of energies, for a thermal mean at 295 K, and Chambers's formula was summed over the electrons' semiclassical orbits on them, without magnetic breakdown. Except in any section on phonons, the scattering isn't calculated. Every state is assumed to have either the same mean free path λ or the same relaxation time, whose size then cancels from the weak-field Hall coefficient. In r²SCAN with spin–orbit coupling the sheets are the program's coarser ones, since the run with the usual ones failed. The Hall tensors for assumed scattering in r²SCAN with spin–orbit coupling, at 295 K, and any bands' parts of them, come instead from further runs, in which our own code summed the weak-field limit of Chambers's formula over the sheets' triangles, with no orbits. Those sheets were cut at the usual accuracy.", "definitions": "The Hall tensor R is that of E = (R B) × J, and is negative for electrons. Its mean is a third of its trace. The Hall density is 1/|eR|, from that mean, and counts the carriers only for a single round pocket. ρλ is the resistivity times an equal path, and its mean is that of the mean conductivity. The Hall mobility is the size of the mean R over the mean resistivity, so in an anisotropic metal it mixes directions. It's left out where the anisotropy is extreme, or puts it above the mobility for every choice of axes. The ballistic conductance is per area of the named plane. x lies along a, y in the plane of a and b, and z at right angles to both.", "tests": "Our tests, as shares of a Hall tensor's largest component (or of 0.5e-10 m³/C, if that is more), for assumed scattering: in the main method, finer meshes and sheets moved about 4,000 metals' tensors at 0 K by a median 0.3%, about one in 100 by over 10%, and the worst by 56%. Our own sum over the triangles stands in for the orbits where the usual sheets failed, where ρλ differs over tenfold between directions, or where the tensors at 0 and 295 K lie very far apart. In PBEsol, VASP with BoltzTraP2 repeated 131 cells of up to 8 atoms within a median 2.5% for equal paths and 5% for equal times, though a tenth were over about 20% off, and the worst 73%. The finer settings moved the mean transverse magnetoresistance at 100 T nm by a median 0.3% of itself and up to 20%, where it's over 0.001%. HSE06's k-mesh is twice as coarse as the others', and neither it nor the phonons' meshes were tested.", "lab_check": "Our Hall coefficients missed their lab check, which was fixed beforehand for equal paths. In 15 nonmagnetic compounds at room temperature, two of them silicides and none an aluminide, the main method's differed from the measured ones by a median 59%, with one sign wrong, and 5 of 14 elements' signs were wrong too. For equal times the compounds' differed by 57%, with no sign wrong. With the phonons' own scattering they differed by 39%, with no sign wrong, in the 14 that gave a value. Most of the measurements are of films or were read off figures, and three doubtful ones were left out. Other studies of three of our worst misses, which we looked for only afterwards, differ from those used by up to tenfold and lie nearer to ours, so these figures may overstate our errors up to twofold.", "series": ["The Te–Zr system: Hall coefficients"], "doubts": ["Some of these results are doubtful; see the notes after them."], "with_the_phonons'_scattering": "Its phonons weren't calculated, so its stability is unchecked too.", "Hall_coefficient_at_295_K_for_assumed_scattering_1e-10_m3_C": {"r²SCAN": {"equal_mean_free_paths": {"field along a": -2.0, "field along c": 5.38, "mean": 0.462}, "equal_relaxation_times": {"field along a": -2.59, "field along c": 10.1, "mean": 1.64}}, "PBEsol": {"equal_mean_free_paths": {"field along a": -6.33, "field along c": 4.71, "mean": -2.65}, "equal_relaxation_times": {"field along a": -7.25, "field along c": 8.73, "mean": -1.93}}, "LAK": {"equal_mean_free_paths": {"field along a": -0.947, "field along c": 6.57, "mean": 1.56}, "equal_relaxation_times": {"field along a": -0.752, "field along c": 10.7, "mean": 3.07}}, "HSE06": {"equal_mean_free_paths": {"field along a": 2.4, "field along c": 5.14, "mean": 3.31}, "equal_relaxation_times": {"field along a": 1.76, "field along c": 8.27, "mean": 3.93}}, "r²SCAN with spin–orbit coupling": {"equal_mean_free_paths": {"field along a": -2.16, "field along c": 5.89, "mean": 0.524}, "equal_relaxation_times": {"field along a": -2.66, "field along c": 10.4, "mean": 1.68}}}, "its_mean_for_equal_paths": {"sign": "The methods disagree on its sign.", "range_across_methods_1e-10_m3_C": 5.96, "as_percent_of_their_mean_size": 350.0}, "from_that_mean": {"PBEsol": {"sign": "as of electrons", "Hall_density_1e22_per_cm3": 2.36, "Hall_density_per_atom": 0.542, "Hall_mobility_for_each_nm_of_path_cm2_V_s": 0.644}, "LAK": {"sign": "as of holes", "Hall_density_1e22_per_cm3": 4.0, "Hall_density_per_atom": 0.92, "Hall_mobility_for_each_nm_of_path_cm2_V_s": 0.352}, "HSE06": {"sign": "as of holes", "Hall_density_1e22_per_cm3": 1.89, "Hall_density_per_atom": 0.433, "Hall_mobility_for_each_nm_of_path_cm2_V_s": 0.694}}, "by_band_in_r²SCAN_for_equal_paths": {"about": "The bands near the Fermi level, upwards in energy, but for those with next to no part. Two that a screw axis sticks together on a face of the zone count as one.", "bands": [{"percent_of_the_conductivity": 0.7, "part_of_the_mean_Hall_coefficient_1e-10_m3_C": 0.505}, {"percent_of_the_conductivity": 50.2, "part_of_the_mean_Hall_coefficient_1e-10_m3_C": 15.9}, {"percent_of_the_conductivity": 49.1, "part_of_the_mean_Hall_coefficient_1e-10_m3_C": -15.9}, {"percent_of_the_conductivity": 0.1, "part_of_the_mean_Hall_coefficient_1e-10_m3_C": -0.055}]}, "magnetoresistance": {"about": "The rise of the resistivity in a field, in % and to no finer than 0.001, for equal paths. It depends only on the field times the path. A mean is over fields and currents along x, y and z. These values have no lab check.", "transverse_mean": {"r²SCAN": {"100 T nm": 3.2, "1000 T nm": 86.0}, "PBEsol": {"100 T nm": 4.0, "1000 T nm": 99.0}, "LAK": {"100 T nm": 3.0, "1000 T nm": 84.0}, "HSE06": {"100 T nm": 2.9, "1000 T nm": 85.0}, "r²SCAN with spin–orbit coupling": {"100 T nm": 3.2, "1000 T nm": 86.0}}, "longitudinal_mean": {"r²SCAN": {"100 T nm": 1.4, "1000 T nm": 23.0}, "PBEsol": {"100 T nm": 1.6, "1000 T nm": 26.0}, "LAK": {"100 T nm": 1.3, "1000 T nm": 21.0}, "HSE06": {"100 T nm": 1.3, "1000 T nm": 20.0}, "r²SCAN with spin–orbit coupling": {"100 T nm": 1.4, "1000 T nm": 22.0}}, "in_r²SCAN_at_100_T_nm": {"field along x": {"current along x": 1.4, "current along y": 3.0, "current along z": 3.5}, "field along y": {"current along x": 3.0, "current along y": 1.4, "current along z": 3.5}, "field along z": {"current along x": 3.2, "current along y": 3.2, "current along z": 1.4}}}, "Fermi_surface": {"r²SCAN": {"rho_lambda_1e-16_ohm_m2": {"along a": 39.3, "along c": 51.1, "mean": 42.6}, "mean_speed_1e5_m_s": 1.75, "ballistic_conductance_1e15_S_m2": {"(001)": 0.15, "(100)": 0.181, "(110)": 0.185, "(101)": 0.162, "(111)": 0.169}}, "PBEsol": {"rho_lambda_1e-16_ohm_m2": {"along a": 40.8, "along c": 41.7, "mean": 41.1}, "mean_speed_1e5_m_s": 1.56, "ballistic_conductance_1e15_S_m2": {"(001)": 0.173, "(100)": 0.178, "(110)": 0.184, "(101)": 0.18, "(111)": 0.184}}, "LAK": {"rho_lambda_1e-16_ohm_m2": {"along a": 39.4, "along c": 59.2, "mean": 44.3}, "mean_speed_1e5_m_s": 1.8, "ballistic_conductance_1e15_S_m2": {"(001)": 0.135, "(100)": 0.179, "(110)": 0.182, "(101)": 0.149, "(111)": 0.158}}, "HSE06": {"rho_lambda_1e-16_ohm_m2": {"along a": 40.3, "along c": 75.3, "mean": 47.7}, "mean_speed_1e5_m_s": 2.13, "ballistic_conductance_1e15_S_m2": {"(001)": 0.112, "(100)": 0.172, "(110)": 0.175, "(101)": 0.131, "(111)": 0.142}}, "r²SCAN with spin–orbit coupling": {"rho_lambda_1e-16_ohm_m2": {"along a": 39.7, "along c": 51.8, "mean": 43.0}, "mean_speed_1e5_m_s": 1.73, "ballistic_conductance_1e15_S_m2": {"(001)": 0.148, "(100)": 0.179, "(110)": 0.184, "(101)": 0.16, "(111)": 0.167}}}, "at_0_K": {"Hall_coefficient_1e-10_m3_C": {"r²SCAN": {"equal_mean_free_paths": {"field along a": -3.82, "field along c": 2.9, "mean": -1.58}, "equal_relaxation_times": {"field along a": -6.79, "field along c": 8.6, "mean": -1.66}}, "PBEsol": {"equal_mean_free_paths": {"field along a": -11.5, "field along c": -2.01, "mean": -8.33}, "equal_relaxation_times": {"field along a": -12.3, "field along c": 5.89, "mean": -6.23}}, "LAK": {"equal_mean_free_paths": {"field along a": -4.85, "field along c": 2.97, "mean": -2.25}, "equal_relaxation_times": {"field along a": -4.05, "field along c": 9.14, "mean": 0.345}}, "HSE06": {"equal_mean_free_paths": {"field along a": -3.94, "field along c": 4.57, "mean": -1.11}, "equal_relaxation_times": {"field along a": -2.86, "field along c": 7.17, "mean": 0.484}}, "r²SCAN with spin–orbit coupling": {"equal_mean_free_paths": {"field along a": -4.03, "field along c": 2.59, "mean": -1.82}, "equal_relaxation_times": {"field along a": -5.31, "field along c": 9.55, "mean": -0.355}}}, "largest_change_of_a_component_with_finer_meshes_and_sheets_in_r²SCAN": {"equal_mean_free_paths": {"1e-10_m3_C": 0.009, "percent_of_the_largest_component": 0.2}, "equal_relaxation_times": {"1e-10_m3_C": 0.06, "percent_of_the_largest_component": 0.7}}}, "copper_calculated_likewise": {"Hall_coefficient_at_295_K_1e-10_m3_C": {"with_the_phonons'_scattering": {"r²SCAN": -0.399, "PBEsol": -0.389, "RPBE": -0.477}, "equal_mean_free_paths": {"r²SCAN": -0.357, "PBEsol": -0.358, "LAK": -0.35, "HSE06": -0.375}, "equal_relaxation_times": {"r²SCAN": -0.452, "PBEsol": -0.453, "LAK": -0.444, "HSE06": -0.472}}, "transverse_magnetoresistance_at_100_T_nm_percent": {"r²SCAN": 0.027, "PBEsol": 0.027, "LAK": 0.027, "HSE06": 0.028}}, "structure_in_r²SCAN": {"conventional_cell": {"lengths_A": [11.3954, 11.3954, 5.6628], "angles_deg": [90.0, 90.0, 90.0]}, "primitive_vectors_A": [[-5.6977, 5.6977, 2.8314], [5.6977, -5.6977, 2.8314], [5.6977, 5.6977, -2.8314]], "fractional_sites": [["Zr", 0.3696, 0.2477, 0.1609], ["Zr", 0.0868, 0.2087, 0.8391], ["Zr", 0.7523, 0.9132, 0.1219], ["Zr", 0.7913, 0.6304, 0.8781], ["Zr", 0.6416, 0.1208, 0.6852], ["Zr", 0.4356, 0.9563, 0.3148], ["Zr", 0.8792, 0.5644, 0.5208], ["Zr", 0.0437, 0.3584, 0.4792], ["Zr", 0.2044, 0.6728, 0.9028], ["Zr", 0.77, 0.3016, 0.0972], ["Zr", 0.3272, 0.23, 0.5316], ["Zr", 0.6984, 0.7956, 0.4684], ["Te", 0.9382, 0.7597, 0.2443], ["Te", 0.5154, 0.6939, 0.7557], ["Te", 0.2403, 0.4846, 0.1785], ["Te", 0.3061, 0.0618, 0.8215]]}, "notes_on_the_results": {"doubts": ["In HSE06 the program warned of a possible lower state, with a gap or unpaired spins, though true metals can get that warning too. None was searched for.", "In r²SCAN its bands' parts of the mean Hall coefficient for equal paths nearly cancel, so unequal scattering could change even its sign."]}, "run_times": ["relaxation of the crystal in our DFT code, with no result as it ran out of memory: 466 s on 32 vCPUs (Intel Xeon).", "relaxation of the crystal in our DFT code, with no result as it ran out of memory: 1,823 s on 60 vCPUs (AMD EPYC).", "r²SCAN relaxation of the crystal, with a search for lower electronic states, in our DFT code (16 atoms): 589 s on 32 vCPUs (Intel Xeon).", "r²SCAN Fermi sheets at 295 K, with their orbits in a magnetic field, in our DFT code (16 atoms): 425 s on 16 vCPUs (Intel Xeon).", "r²SCAN Fermi sheets at 0 K, with their orbits in a magnetic field, in our DFT code, 2 runs (16 atoms): 112 to 234 s each on 16 vCPUs (AMD EPYC).", "PBEsol Fermi sheets at 295 K, with their orbits in a magnetic field, in our DFT code (16 atoms): 266 s on 16 vCPUs (AMD EPYC).", "PBEsol Fermi sheets at 0 K, with their orbits in a magnetic field, in our DFT code (16 atoms): 88 s on 16 vCPUs (AMD EPYC).", "LAK Fermi sheets at 295 K, with their orbits in a magnetic field, in our DFT code (16 atoms): 321 s on 16 vCPUs (AMD EPYC).", "LAK Fermi sheets at 0 K, with their orbits in a magnetic field, in our DFT code (16 atoms): 230 s on 16 vCPUs (Intel Xeon).", "HSE06 Fermi sheets at 295 K, with their orbits in a magnetic field, in our DFT code (16 atoms): 634 s on 16 vCPUs (AMD EPYC).", "HSE06 Fermi sheets at 0 K, with their orbits in a magnetic field, in our DFT code (16 atoms): 472 s on 16 vCPUs (AMD EPYC).", "r²SCAN with spin–orbit coupling Fermi sheets at 295 K, with their orbits in a magnetic field, in our DFT code, in which at least one calculation stopped for want of memory: 877 s on 16 vCPUs (AMD EPYC).", "r²SCAN with spin–orbit coupling Fermi sheets at 295 K, with their orbits in a magnetic field, in our DFT code (16 atoms): 313 s on 16 vCPUs (AMD EPYC).", "r²SCAN with spin–orbit coupling Fermi sheets at 0 K, with their orbits in a magnetic field, in our DFT code (16 atoms): 606 s on 16 vCPUs (AMD EPYC).", "r²SCAN with spin–orbit coupling Fermi sheets at 295 K, for the sum over their triangles, in our DFT code, in which at least one calculation stopped for want of memory: 239 s on 16 vCPUs (AMD EPYC).", "r²SCAN with spin–orbit coupling Fermi sheets at 295 K, for the sum over their triangles, in our DFT code, in which at least one calculation stopped for want of memory (16 atoms): 939 s on 32 vCPUs (Intel Xeon).", "r²SCAN with spin–orbit coupling Fermi sheets at 295 K, for the sum over their triangles, in our DFT code (16 atoms): 1,214 s on 32 vCPUs (AMD EPYC)."]}